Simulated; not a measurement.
{"formula": "Y3MgC4", "space_group": "Immm", "property": "relaxed structure and formation energy", "method": {"name": "r²SCAN", "program": "dft", "known_error": "On alloys and other crystals with few anions or none in our tests, it missed measured formation enthalpies by 0.05 eV per atom and volumes by 1.5% on average. Its competing phases and elements may have used any of our builds. Put on one zero, their energies agreed within 0.13 meV per atom in nine of ten, but about one magnetic run in fifty ended in another state."}, "notes": ["A learned potential took the relaxation's first steps, and DFT finished it. No distortion of lower symmetry was looked for, except any that an order of spins or orbitals brings, so the crystal may be unstable against one.", "The hull is built from a list of measured and predicted phases of these elements, in the same method. Most of those were relaxed by a learned potential and then loosely by DFT, which in a few left the potential's cell as it was.", "In our tests the cohesive energies of 22 transition metals missed by 0.4 eV per atom on average, and a compound carries its elements' errors in proportion.", "The states at the Fermi level are averaged over about 0.1 eV.", "A label such as Y1 counts that element's sites, in the structure's order.", "The formation energy is relative to hcp Y (ferromagnetic in r²SCAN, unlike the real metal; the moments lower that metal by about 40 meV per Y atom), hcp Mg and graphite.", "Our list of phases has no other structure of this formula, so none was compared."], "structure": {"cell": {"a": 3.713, "b": 4.789, "c": 13.271}, "sites": [["Y", "2a", 0, 0, 0], ["Y", "4j", 0.5, 0, 0.3136], ["Mg", "2c", 0.5, 0.5, 0], ["C", "8l", 0, 0.352, 0.3697]], "relaxed_in": "r²SCAN", "before_relaxation": {"source": "a calculated one from the Alexandria database", "space_group": "Immm", "cell": {"a": 3.722, "b": 4.806, "c": 13.321}, "sites": [["Y", "2a", 0, 0, 0], ["Y", "4j", 0.5, 0, 0.3137], ["Mg", "2c", 0.5, 0.5, 0], ["C", "8l", 0, 0.3522, 0.3699]]}}, "values": {"formation_energy_eV_per_atom": -0.34, "energy_above_hull_meV_per_atom": 75, "cohesive_energy_eV_per_atom": 5.91, "band_gap_eV": 0.0, "states_at_fermi_level_per_eV_per_atom": 0.29, "unenhanced_sommerfeld_coefficient_mJ_per_K2_per_mol_of_atoms": 0.69, "density_g_per_cm3": 4.77, "volume_Å3_per_atom": 14.75, "magnetic_order": "none", "dimensions_of_bonding": 3, "is_polar": false, "nearest_neighbours_Å": {"C–C": 1.42, "Mg–C": 2.42, "Y–C": 2.53}, "neighbours": {"Y1": "8 C at 2.63 Å, 4 Mg at 3.03 Å and 4 Y at 3.44 Å", "Y2": "6 C (2 at 2.53 and 4 at 2.62 Å), 2 Mg at 3.09 Å and 6 Y (2 at 3.44 and 4 at 3.47 Å)", "Mg": "4 C at 2.42 Å and 8 Y (4 at 3.03 and 4 at 3.09 Å)", "C": "1 C at 1.42 Å, 1 Mg at 2.42 Å and 5 Y (1 at 2.53, 2 at 2.62 and 2 at 2.63 Å)"}, "shortest_distances_of_other_pairs_Å": {"Mg–Mg": 3.71}, "lowest_mixture_of_other_formulas": [{"formula": "Y3C4", "space_group": "P4/mnc", "share_of_atoms": 0.875, "formation_energy_eV_per_atom": -0.475, "structure_is_from": "the Materials Project"}, {"formula": "Mg", "share_of_atoms": 0.125}], "energy_above_that_mixture_meV_per_atom": 75}, "notes_on_the_results": {"notes": ["Through its 8 C, Y1 shares faces with 2 Y, edges with 8 Y and 4 Mg, and corners with 8 Y. Through its 6 C, Y2 shares edges with 10 Y and 2 Mg, and corners with 4 Y (Y–C–Y 149°) and 2 Mg. Through its 4 C, Mg shares edges with 8 Y, and corners with 4 Y.", "No lower state came from starting with parallel spins."]}, "run_times": {"relaxation_and_ground_state": ["The learned potential PET-MAD, first guess at the structure, which DFT may not use (8 atoms): 18 s on 4 vCPUs (AMD EPYC).", "r²SCAN single point, 5 runs (8 atoms): from 7 s (80 k-points, spin-polarised) to 12 s (784 k-points) on 4 vCPUs (AMD EPYC), summing to 43 s.", "r²SCAN relaxation (8 atoms, 320 k-points, 6 steps): 7 s on 16 vCPUs (AMD EPYC).", "r²SCAN single point with band energies (8 atoms, 384 k-points, bands at 340 k-points): 8 s on 16 vCPUs (AMD EPYC).", "Together these used 8.1 vCPU-minutes."]}}